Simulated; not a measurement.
{"series": "Scattering at Ni2Al3(11-20), under a thin layer or a sheet", "what_changes": "the layer", "about": "These values are gathered from the members' own records, and the series may have further members that aren't given here. A pair of members is compared in the methods that have both. The methods disagree on it if two put it in opposite orders, each by more than any stated margin, and it's otherwise too close to tell if one is within that margin. Signs are counted likewise. A percentage is null where the mean size is within the margin. Agreement between methods doesn't show that they're right.", "quantities": [{"quantity": "drift_lost", "methods_and_checks": ["Plane-wave PAW DFT in the DFT code gave the probabilities with which the face reflects each Bloch state at the Fermi level of a half-infinite crystal into each other one. Boltzmann's equation then gave what that costs a current along the face, with the crystal's own band velocities and one mean free path for all states. Nothing is fitted. Structures were relaxed in r²SCAN (with rVV10 under a sheet), in cells about 1 nm wide, but for steps and ordered layers. A learned potential first relaxed any defects and roughness, and annealed or melted any cover that was laid at random, which may have ordered. All methods share those structures. Faces and their endings were chosen by their geometry, and not by their energies. drift_lost is 0 for a face that keeps every electron's velocity along it, and 1 for a diffuse one, and it passes 1 where electrons are turned back. One minus it is the specularity that gives a thick film the same resistivity under Fuchs' boundary condition on this crystal's own Fermi surface. That isn't the one that the free-electron formula would fit, nor the share that keeps its wavevector. The added resistivity times the thickness is for one such face on a film that is much thicker than the mean free path, and doesn't depend on that path. Both are means over the current's directions in the face, unless one is named. A point defect's cross-section is the rise in drift_lost over the flat bare face's, times the area for each defect. The atoms are frozen. Left out are roughness on scales beyond the cell, any conduction by surface states or by a covering layer itself, collisions while an electron lingers at the face, and a thin film's own quantised bands. This method missed its lab check. The main method differed from 14 measured rises in resistivity of thin single-crystal films, of 6 elemental metals, by a factor of 1.8 on average (all too low), with a guessed roughness or cover and the other face diffuse. In the one magnet it was over fourfold too low. It differed from 12 measured effects of covering or roughening a face by a factor of 2.0 on average, and on differences between one metal's covers did hardly better than predicting none. Nearly all of those measurements are from one laboratory. No compound has a firm check. Earlier calculations of scattering at faces missed too. For adsorbates in eight small cells, a cutoff of 570 eV, a thicker slab and a denser self-consistent mesh each moved drift_lost by at most 1.5%, four times the summed k-points by at most 3% (but one bare face's by 7%), and a deeper and finer relaxation by at most 6%. Cells 1.5 times as wide moved it by at most 3% for four rough faces and by +13% for an oxidised one, and raised four lone adsorbates' cross-sections by 0 to 23%. A smearing of 0.2 eV can itself change a face's reflections. Quantum wave packets, in tight-binding models fitted to DFT, were run on wide unrelaxed films 4 to 10 nm thick, with a lifetime of 15 fs. Their rise over the bulk's resistivity was the following multiple of this model's for the same finite film: 1.07 to 1.4 for rough Cu(111) and Cu(100), 1.4 to 1.6 for rough Rh(111), 1.6 to 2.4 for rough Mo(100), 0.8 to 0.9 for flat Cu(111), 1.2 to 1.3 for flat Rh(111), and 1.6 to 1.9 for flat Mo(100). On flat Cu(100) they gave a rise of 2 to 4%, where this model gives under 0.5%."], "members": [{"member": "flat and bare", "r²SCAN": 0.084, "PBEsol": 0.11, "LAK": 0.069}, {"member": "a thin quenched layer of Al2O3", "r²SCAN": 0.742, "PBEsol": 0.749, "LAK": 0.728}, {"member": "a thin quenched layer of SiO2"}, {"member": "a thin quenched layer of TiN", "note": "So thin a layer of TiN can crystallise as it cools, and its scattering then hangs on how its count of atoms fits the cell. Here each sample formed planes, of 1+1+27+31 or 1+28+31 atoms. Sample 1 of the layer is at least partly crystalline: in its most ordered slice of 16 heavy atoms, the strongest Bragg peak off the normal is 0.98 of the way from that of random places to a lattice's. Sample 2 of the layer is at least partly crystalline: in its most ordered slice of 16 heavy atoms, the strongest Bragg peak off the normal is 0.94 of the way from that of random places to a lattice's. Its two samples' drift_lost differs by 0.09.", "r²SCAN": 0.826, "PBEsol": 0.836, "LAK": 0.834}]}]}